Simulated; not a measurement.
{"formula": "BaRhSn3", "space_group": "I4mm", "property": "Mössbauer parameters", "of": {"nucleus": "119Sn"}, "method": {"name": "r²SCAN", "program": "dft", "known_error": "In our tests its isomer shifts missed 27 measured ones by 0.12 mm/s on average, and its splittings were typically a quarter off, and too large for tin(II)."}, "notes": ["The parameters are for atoms at rest. Velocities are for the γ ray of 23.87 keV. The splitting has the sign of eQVzz, for the excited level's tabulated quadrupole moment Q of −132 mb (Stone, IAEA, INDC(NDS)-0833, 2021). A site's number counts its element's sites in the structure's order.", "The isomer shift is against CaSnO₃ or SnO₂, from the density at the nucleus by a straight line that is fitted to the measured shifts of 27 sites. How well it ranks similar crystals hasn't been tested.", "Spin–orbit coupling is left out, which can move the gradients at and beside Sn. In our tests it moved some heavy elements' by next to nothing, and Bi's in Bi₂Se₃ by over half."], "values": {"sites": {"Sn1": {"isomer_shift_mm_per_s": 2.22, "quadrupole_splitting_mm_per_s": 0.99, "Vzz_1e21_V_per_m2": -11.9, "asymmetry": 0, "Vzz_axis": "along c (towards a neighbouring Rh)"}, "Sn2": {"isomer_shift_mm_per_s": 2.14, "quadrupole_splitting_mm_per_s": -1.95, "Vzz_1e21_V_per_m2": 23.4, "asymmetry": 0.17, "Vzz_axis": "at right angles to c"}}, "mean_isomer_shift_mm_per_s": 2.16}, "structure": {"cell": {"a": 4.882, "c": 11.161}, "sites": [["Ba", "2a", 0, 0, 0], ["Rh", "2a", 0, 0, 0.3443], ["Sn", "2a", 0, 0, 0.5766], ["Sn", "4b", 0, 0.5, 0.2502]], "relaxed_in": "r²SCAN", "starting_structure": "a calculated one, made by putting other elements into a structure from the Materials Project or the Crystallography Open Database and relaxing it with the learned potential PET-OMat"}, "ground_state": {"method": "r²SCAN", "program": "dft", "energy_above_hull_meV_per_atom": 0, "magnetic_order": "none"}, "notes_on_the_results": {"notes": ["By Löwdin's projections, Sn1's valence shell holds 1.42 s and 2.58 p electrons, of which the p orbital along the axis of Vzz holds 0.91 electrons, and the two across it 0.83 each on average; Sn2's valence shell holds 1.44 s and 2.54 p electrons, of which the p orbital along the axis of Vzz holds 0.70 electrons, and the two across it 0.92 each on average. These counts move charge from anions to cations, so they compare only between sites with like neighbours, and to about 0.03 electron. In our tests such counts followed large changes of a gradient, but not always those of about 10%. In a few test crystals an s electron was worth about +3.6 mm/s of shift, and a p electron −0.4."]}, "run_times": {"this_property": ["r²SCAN single point with electric field gradients, 2 runs (5 atoms): 30 s (1,600 k-points) and 44 s (3,200 k-points) on 4 vCPUs (AMD EPYC).", "r²SCAN single point (5 atoms, 600 k-points): 21 s on 4 vCPUs (AMD EPYC).", "Together these used 6.3 vCPU-minutes."]}}